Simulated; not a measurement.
{"what": "Modifying a surface, as before an etch: O replaced by 2 Cl, on bare bixbyite Y₂O₃(111)", "coverage": "1 exchange in the cell, which is 0.5 per nm², or 1 for each (1×1) cell of the unreconstructed face", "series": "The coverage changes, through 1, 3, 6, 9 and 12 in the cell.", "method": "Plane-wave PAW DFT in our DFT code, with a smooth cutoff centred on 570 eV, a Γ-centred 2×2 mesh, a dipole correction, and Gaussian smearing of 0.02 eV, extrapolated to zero. Slabs and gases were relaxed in r²SCAN+rVV10. RPBE, rev-vdW-DF2 and HSE06 are single points on the r²SCAN+rVV10 structures and lattice, and of those only rev-vdW-DF2 has dispersion. The cell keeps the untreated lattice, so a modified layer can be strained. Energies have no zero-point, thermal or spin–orbit terms, and none is a barrier. Each slab's energy had a search for lower electronic states, spin-polarised ones included (a lighter one in HSE06). Each gas is the lowest of a few shapes, in each functional's own lowest spin, which needn't be the measured ground state.", "starting_surface": "Y₄₈O₇₂, over 194.0 Å². The slab was cut from the bulk crystal, with 3 trilayers, of which the lowest is held. Its back is bare and relaxed.", "search": "Basin hopping with short anneals, on the learned potentials PET-MAD-XS and PET-MAD-S (1.6), which have no spin, tried 6,312 structures, with the added atoms on the surface, in its bonds and beneath it. The lowest structures with other added elements were also tried here, first on a learned potential. The surface's own atoms could move, but none was added or lost beyond the exchange, which fixes only the net composition. A structure didn't count if a molecule had come off, if two like added atoms had bonded, if one lay among the held atoms, or if it stood over 6 Å above the starting top. DFT calculated 14 of them and relaxed 6, with PET-MAD-S choosing the optimiser's steps. The lowest in this cell needn't be the real surface's form, nor one that it can reach.", "known_errors": "This surface's values haven't been checked against measurements. On elemental metals, r²SCAN+rVV10 overbound 14 measured adatoms by a mean 12% of their bonds (0.41 eV), and RPBE erred by 5%. Against nine measured enthalpies of reactions among main-group gases, the bare electronic energies were off by a mean 2% (0.16 eV) in r²SCAN+rVV10, 8% in RPBE, 5% in rev-vdW-DF2 and 2% in HSE06. Against four of tungsten's fluorides, which also lack spin–orbit coupling, r²SCAN+rVV10 overbound by a mean 7% (0.9 eV). Removal energies haven't been checked against measurements, and aren't etch rates. They can jump by several eV between coverages, with how well the hole heals. Of about 1,600 whose remaining atoms another calculation also reached, a fifth were over 10% lower with the rest in its lowest known form. RPBE's removal energies can be far below the others'. In one test each on Si, TiN and HfO₂, relaxing the slabs in RPBE at its own volume raised them by 1, 5 and 19% (up to 0.65 eV), which closed under a fifth of that difference. A second search, twice as hard and from another seed, ended over 0.05 eV a cell above or below the first in 3 of 78 plain overlayers, and in 33 of 76 rebuilt layers. Those 33 differed by a median 3% of the mean reaction energy (0.04 eV), and four by over 10%. On the same structures and one k-point, VASP differed from our DFT code by a mean 0.7% in both 173 reaction energies (0.01 eV) and 100 removal energies (0.03 eV).", "lowest_structure_in_r²SCAN+rVV10": "The added atoms lie on the surface, and break none of its back bonds.", "reaction_energies_eV (negative is downhill)": [{"reaction": "O(surface) + 2 HCl(g) → 2 Cl(surface) + H₂O(g)", "mean_from_the_starting_surface": {"r²SCAN+rVV10": -3.94, "RPBE": -3.0, "rev-vdW-DF2": -3.55, "HSE06": -3.64}, "methods_on_its_sign": "they agree"}, {"reaction": "O(surface) + Cl₂(g) → 2 Cl(surface) + 1/2 O₂(g)", "mean_from_the_starting_surface": {"r²SCAN+rVV10": -3.38, "RPBE": -2.45, "rev-vdW-DF2": -2.85, "HSE06": -2.98}, "methods_on_its_sign": "they agree"}], "the_modified_layer": {"about": "All in r²SCAN+rVV10, as means over each group. For the surface's own atoms, two numbers are the values before and after the modification. Bonds are judged by distance. A back bond joins two of the starting surface's atoms, other than H and terminal groups, and counts as broken once it's 25% longer or another atom has gone into it. ICOHP (more negative for a stronger covalent bond, and not a bond energy) and the bond order ICOBI come from our DFT code's own, still provisional projection, and compare only between bonds of the same elements. Bader's charges are left out where their basins are in doubt. Löwdin's depend on the projection, and show only trends.", "added_atoms": [{"atoms": "2 Cl, bonded to 3 Y", "height_over_those_Å": 1.79, "Bader_charge_e": -0.8, "Löwdin_charge_e": -0.37, "Cl–Y": {"length_Å": 2.853, "range_Å": [2.78, 3.01], "ICOHP_eV": -2.24, "ICOBI": 0.32}}], "lowest_and_highest_added_atom_over_the_starting_top_Å": [0.82, 0.86], "mean_distance_to_the_nearest_like_added_atom_Å": {"Cl": 3.78}, "the_surface's_atoms": [{"atoms": "4 Y, bonded to 1 Cl of the added atoms", "rise_Å": -0.01, "Bader_charge_e": [2.19, 2.2], "change_of_Löwdin_charge_e": -0.03, "back_bonds_an_atom": {"before": 5.5, "kept": 5.0, "lost_in_the_exchange": 0.5}, "kept_back_bonds": {"to": "O", "length_Å": [2.277, 2.264], "ICOHP_eV": [-3.67, -3.73], "ICOBI": [0.495, 0.501]}}, {"atoms": "1 Y, bonded to 2 Cl of the added atoms", "rise_Å": 0.09, "Bader_charge_e": [2.18, 2.19], "change_of_Löwdin_charge_e": -0.07, "back_bonds_an_atom": {"before": 5.0, "kept": 4.0, "lost_in_the_exchange": 1.0}, "kept_back_bonds": {"to": "O", "length_Å": [2.238, 2.214], "ICOHP_eV": [-3.95, -4.16], "ICOBI": [0.535, 0.563]}}], "broken_back_bonds_in_the_cell": 0}, "levels_eV": {"about": "The edges are the highest filled and lowest empty levels on the mesh, from the vacuum over the top face. The whole slab's are often states of its untreated back, so the upper half's take only levels with a third or more of their weight above about the starting slab's middle, and can jump by 1 eV or more as a level crosses that share. They are a thin slab's, which may be surface states, and aren't the bulk's ionisation energy or electron affinity.", "edges": {"r²SCAN+rVV10": {"before": {"whole_slab": [-5.7, -2.19], "upper_half": [-5.7, -2.19]}, "after": {"whole_slab": [-6.02, -2.48], "upper_half": [-6.13, -2.25]}}, "HSE06": {"before": {"whole_slab": [-6.37, -1.99], "upper_half": [-6.37, -1.99]}, "after": {"whole_slab": [-6.69, -2.29], "upper_half": [-6.81, -2.04]}}}, "rise_of_the_vacuum_level_over_the_held_atoms'_potential": {"r²SCAN+rVV10": 0.33, "RPBE": 0.33, "rev-vdW-DF2": 0.3, "HSE06": 0.34}}, "other_structures": {"others_that_r²SCAN+rVV10_relaxed_to_within_0.01_to_0.2_eV_a_cell": 2, "some_with_other_sites_or_bonds (which needn't be the next lowest)": [{"r²SCAN+rVV10_energy_above_this_one_eV_a_cell": 0.94, "added_atoms": "2 Cl bonded to 3 Y. Broken bonds of the surface's own: 2. New ones: 2."}]}, "structure": {"about": "Relaxed in r²SCAN+rVV10, in Cartesian Å, and without its 62 deepest atoms.", "cell": [[14.966, 0.0, 0.0], [-7.483, 12.961, 0.0], [0.0, 0.0, 28.0]], "added": ["Cl -3.77 8.71 10.89", "Cl -5.64 11.99 10.85"], "others": ["O 5.65 11.95 10.01", "O -0.02 2.07 9.98", "O 7.24 8.63 9.71", "O 11.36 2.33 9.71", "O 3.81 1.95 9.68", "O 4.00 8.61 9.58", "O 5.75 5.51 9.57", "O 7.30 2.23 9.56", "O 9.40 5.22 9.56", "O -2.05 5.21 9.56", "O -1.98 12.16 9.53", "Y 9.09 9.71 9.23", "Y 9.36 3.03 9.21", "Y 5.40 3.35 9.21", "Y 7.67 6.56 9.20", "Y 14.83 0.04 9.17", "Y 11.52 0.19 9.14", "Y 1.84 2.84 9.13", "Y 11.22 6.48 9.09", "Y 5.61 9.98 9.01", "Y 3.85 6.53 8.99", "Y 7.40 0.06 8.99", "Y -1.67 3.14 8.98", "Y -1.96 10.04 8.88", "Y -3.88 12.88 8.88", "Y 2.16 9.52 8.79", "Y -0.32 6.30 8.75", "O 0.28 10.71 8.71", "O 1.67 7.30 8.66", "O -1.90 7.84 8.52", "O 3.38 4.38 8.39", "O 9.46 0.75 8.38", "O 9.51 7.82 8.30", "O -4.06 10.64 8.25", "O 3.60 11.13 8.24", "O 0.34 4.24 8.22", "O 7.64 10.97 8.06", "O 1.68 0.97 7.98", "O 13.18 0.93 7.94", "O 5.75 3.24 7.05", "O 9.28 3.36 7.04", "O 7.39 6.33 7.03", "O 11.32 6.17 6.84", "O 3.97 6.74 6.82", "O 7.14 0.06 6.82", "O 5.47 9.48 6.72", "O -2.01 3.50 6.67", "O 4.05 0.01 6.66", "O -1.74 9.97 6.65", "O 1.96 9.44 6.60", "O -0.27 6.51 6.56", "Y 3.95 4.48 6.22", "Y 0.27 10.91 6.22", "Y -2.14 7.76 6.22", "Y 9.11 1.17 6.21", "Y 1.83 7.22 6.20", "Y 9.39 7.28 6.18"]}, "run_times": ["r²SCAN+rVV10 relaxation of the starting surface in our DFT code, with other functionals' single points (120 atoms): 1,367 s on 16 vCPUs (Intel Xeon).", "r²SCAN+rVV10 relaxations of a gas in our DFT code, with other functionals' single points, 4 runs (2 to 3 atoms): 93 to 800 s each on 8 vCPUs (AMD EPYC).", "relaxations with the treatment undone, on the learned potential PET-MAD-S (1.6): 131 s on 16 vCPUs (AMD EPYC 9755).", "HSE06 single points in our DFT code, from r²SCAN+rVV10's states (120 atoms): 60 s on one H200.", "basin hopping on the learned potentials PET-MAD-XS and PET-MAD-S (1.6), 2 runs (121 atoms): 1,028 to 1,565 s each on 16 vCPUs (Intel Xeon).", "r²SCAN+rVV10 relaxations of a coverage's candidates in our DFT code, with other functionals' single points (121 atoms): 3,342 s on 16 vCPUs (Intel Xeon).", "relaxations with a learned potential, and not DFT (121 atoms): 1 s on one shared H100.", "a look for atoms to remove, on the learned potential PET-MAD-S (1.6): 1 s on 16 vCPUs (AMD EPYC).", "HSE06 single points in our DFT code, from r²SCAN+rVV10's states (121 atoms): 3,591 s on 32 vCPUs (AMD EPYC 9755)."]}